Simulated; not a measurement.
{"formula": "CrPd6Au", "space_group": "P4/mmm", "property": "Bader charges", "method": {"name": "r²SCAN, with Bader's analysis of the density", "program": "our DFT code", "known_error": "In our tests on over 100 crystals, our DFT code's and VASP's mean charges of an element differed by 0.01 e in the median, and by about 0.3 e at most, in perchlorates, where our DFT code's match a calculation with all the electrons."}, "notes": ["Sites are numbered by element in the order of the structure's list, and are given only where an element's atoms differ by 0.05 e or more.", "A Bader charge is not an oxidation state: in a salt it's usually smaller, and in an alloy it also counts how the atoms share the space.", "Our own script averages the atoms' charges, and gives any maximum of the density on a bond between two like atoms of a non-metal or metalloid to those atoms.", "Electrons between the atoms, as in an electride, count as an atom's unless the density has a maximum there.", "The values leave out spin–orbit coupling.", "The remaining notes are on the crystal's structure and ground state.", "r²SCAN can give a metal moments that are too large, or that the real one lacks, and can choose the wrong order."], "structure": {"cell": {"a": 3.926, "c": 7.845}, "sites": [["Cr", "1a", 0, 0, 0], ["Pd", "1c", 0.5, 0.5, 0], ["Pd", "1d", 0.5, 0.5, 0.5], ["Pd", "4i", 0, 0.5, 0.2409], ["Au", "1b", 0, 0, 0.5]], "relaxed_in": "r²SCAN", "starting_structure": "a calculated one from the Alexandria database"}, "values": {"mean_charges_e": {"Cr": 1.06, "Pd": -0.15, "Au": -0.18}, "charges_of_unlike_sites_e": {"Pd1": -0.27, "Pd2": 0.02, "Pd3": -0.16}, "mean_basin_volumes_Å3": {"Cr": 10.5, "Pd": 15.5, "Au": 17.3}}, "ground_state": {"method": "r²SCAN", "program": "our DFT code", "energy_above_hull_meV_per_atom": 0, "magnetic_order": "antiferromagnetic"}, "run_times": {"this_property": ["Our DFT code, r²SCAN single point with Bader charges (16 atoms, 392 k-points, spin-polarised): 39 s on 16 vCPUs (AMD EPYC)."]}}